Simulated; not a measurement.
{"formula": "Mn3V(PO4)4", "space_group": "Pm", "property": "magnetic ground state among collinear orders", "method": {"name": "r²SCAN+U (U = 1.7 eV on Mn and 1 eV on V)", "program": "dft", "known_error": "On oxides and halides with a U in our tests, it told rightly whether a magnet has a net moment or is an antiferromagnet in 158 of 184, missed measured ordered moments by 0.3 μB on average, and gave an order to 10 of 11 that really have none. Its competing phases and elements may have used any of our builds. Put on one zero, their energies agreed within 0.13 meV per atom in nine of ten, but about one magnetic run in fifty ended in another state."}, "notes": ["The moments are spins alone, and a site's is that within a sphere whose radius is about 0.4 of its atom's shortest bond.", "A label such as Mn1 counts that element's sites, in the structure's order.", "In our tests on oxides, the gap in r²SCAN with a U missed measured ones by 0.5 eV on average, and was about as often too wide as too narrow."], "caution": "Some of these results are doubtful; see the notes after them.", "structure": {"cell": {"a": 4.824, "b": 5.908, "c": 9.733, "beta": 90.23}, "sites": [["Mn", "1a", 0, 0, 0], ["Mn", "1a", 0.3506, 0, 0.4952], ["Mn", "1b", 0.4955, 0.5, 0.9301], ["V", "1b", 0.877, 0.5, 0.4432], ["P", "1a", 0.5166, 0, 0.8115], ["P", "1a", 0.8235, 0, 0.3123], ["P", "1b", 0.0196, 0.5, 0.1157], ["P", "1b", 0.3149, 0.5, 0.622], ["O", "1a", 0.139, 0, 0.3344], ["O", "1a", 0.2036, 0, 0.8359], ["O", "1a", 0.5665, 0, 0.6564], ["O", "1a", 0.7728, 0, 0.1569], ["O", "1b", 0.068, 0.5, 0.2693], ["O", "1b", 0.2568, 0.5, 0.775], ["O", "1b", 0.6212, 0.5, 0.5946], ["O", "1b", 0.7061, 0.5, 0.0903], ["O", "2c", 0.1629, 0.2996, 0.5473], ["O", "2c", 0.1656, 0.2976, 0.0446], ["O", "2c", 0.6634, 0.2034, 0.8806], ["O", "2c", 0.682, 0.2048, 0.3831]], "relaxed_in": "r²SCAN+U (U = 1.7 eV on Mn and 1 eV on V)", "starting_structure": "a calculated one from the Materials Project"}, "values": {"magnetic_order": "ferrimagnetic", "kind_of_order_is_decided_in_this_method": false, "net_moment_μB_per_formula_unit": 6.0, "magnetisation_T": 0.25, "site_moments_μB": {"Mn1": 3.32, "Mn2": 3.38, "Mn3": -3.29, "V": 1.48}, "list_of_orders": [{"order": "the ground state's order (spins opposed in none of the Mn2–V pairs at 3.77 Å, all of the Mn1–Mn3 pairs at 3.86 Å, all at 3.89 Å, all of the Mn3–V pairs at 5.09 Å and none of the Mn1–Mn2 pairs at 5.10 Å)", "energy_meV_per_magnetic_atom": -5.0}, {"order": "spins opposed in none of the Mn2–V pairs at 3.77 Å, all of the Mn1–Mn3 pairs at 3.86 Å, all at 3.89 Å, all of the Mn3–V pairs at 5.09 Å and all of the Mn1–Mn2 pairs at 5.10 Å", "energy_meV_per_magnetic_atom": -4.9}, {"order": "spins opposed in none of the Mn2–V pairs at 3.77 Å, all of the Mn1–Mn3 pairs at 3.86 Å, all at 3.89 Å, none of the Mn3–V pairs at 5.09 Å and none of the Mn1–Mn2 pairs at 5.10 Å", "energy_meV_per_magnetic_atom": -4.4}, {"order": "parallel spins", "energy_meV_per_magnetic_atom": 0}, {"order": "spins opposed in all of the Mn2–V pairs at 3.77 Å, all of the Mn1–Mn3 pairs at 3.86 Å, all at 3.89 Å, none of the Mn3–V pairs at 5.09 Å and none of the Mn1–Mn2 pairs at 5.10 Å", "energy_meV_per_magnetic_atom": 3.1}, {"order": "Mn opposed to V (spins opposed in all of the Mn2–V pairs at 3.77 Å, none of the Mn1–Mn3 pairs at 3.86 Å, none at 3.89 Å, all of the Mn3–V pairs at 5.09 Å and none of the Mn1–Mn2 pairs at 5.10 Å)", "energy_meV_per_magnetic_atom": 7.1}]}, "ground_state": {"method": "r²SCAN+U", "program": "dft", "energy_above_hull_meV_per_atom": 39}, "notes_on_the_results": {"notes": ["By their coarse meshes of k-points, the list's energies can be several meV off.", "The magnetic order is undecided, since the lowest states are too close to rank with confidence. One of them has opposed spins and no net moment, and the values are for another. Spins are parallel out to 3.77 Å, and opposed in all of the Mn1–Mn3 pairs at 3.86 Å and in all at 3.89 Å.", "This is the lowest state found from 37 collinear starts. The list's distances and energies, per Mn or V atom, are from rougher runs with fewer k-points, on the structure relaxed from parallel spins. With the full k-points, and relaxed only where that promised a gain, this state lies 5.0 meV per Mn or V atom below parallel spins. Relaxing this order promised next to no gain, so its structure is the one to which the parallel start relaxed. The gap depends on the order: in r²SCAN+U and on the same k-points, another state, with opposed spins and no net moment, has a gap that is 0.12 eV wider. The list leaves out further states, from −4.3 up. In the list, the state at +7.1 is a metal.", "The electrons with a U may settle in several states, and this is the lowest that a search found in this cell."]}}